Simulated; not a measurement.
{"formula": "Zr5Fe4Pd", "space_group": "P4/mmm", "property": "orbital make-up of the electronic states", "method": {"name": "r²SCAN, with Löwdin's projections of the states", "program": "our DFT code", "known_error": "In our tests on 61 crystals, our DFT code and VASP agreed within 0.05 eV on a centre and 1 point on a share nine times in ten, but another choice of orbitals often changes a share by 10 to 60% of itself, and typically moves a centre by 0.1 eV, or by 0.3 for an early metal's d and 0.7 for a metal's p."}, "notes": ["Our DFT code projects the states on free atoms' orbitals, made orthogonal by Löwdin's method, and our own script averages over energy, so counts and shares are approximate.", "A shell's centre is the mean energy of the middle 80% of its filled states, over all its element's atoms, and its marks are the means around their 10% and 90% points. Its count includes its share of the bonds, so a formally empty shell has one too.", "Energies are from the Fermi level, and states are counted down to −12 eV, or −17 for Zr 4d. A shell may have gaps between its marks, so its centre is a mean and needn't be a level. Weight in a distant band can pull a mark far out, and the centre too.", "Densities of states are of both spins, and are converged to about 5%, except beside narrow peaks and in dips. Those at the Fermi level are averaged over about 0.1 eV, so beside a steep edge they take in its tail.", "The rest of the states lies in shells that aren't named, such as most elements' outer s, or in no orbital, as between the atoms. Most metals' empty p shells aren't projected on, so their neighbours' counts and shares take in part of that weight.", "The remaining notes are on the crystal's structure and ground state.", "r²SCAN puts the magnetic metals Cr, Fe and Co too low in energy beside many of their compounds, so one that has been made can seem unstable, most of all where that element is among its competing phases.", "r²SCAN can give a metal moments that are too large, or that the real one lacks, and can choose the wrong order."], "caution": "The crystal's structure or ground state is in some doubt; see the notes after the results.", "structure": {"cell": {"a": 3.23, "c": 16.358}, "sites": [["Zr", "1a", 0, 0, 0], ["Zr", "2g", 0, 0, 0.1971], ["Zr", "2g", 0, 0, 0.3906], ["Fe", "2h", 0.5, 0.5, 0.0983], ["Fe", "2h", 0.5, 0.5, 0.2986], ["Pd", "1d", 0.5, 0.5, 0.5]], "relaxed_in": "r²SCAN", "starting_structure": "a calculated one from the Alexandria database"}, "values": {"filled_shells": {"Zr 4d": {"electrons_per_atom": 3.1, "centre_eV": -2.14, "lower_mark_eV": -4.1, "upper_mark_eV": -0.5}, "Fe 3d": {"electrons_per_atom": 6.8, "centre_eV": -1.84, "lower_mark_eV": -3.1, "upper_mark_eV": -0.5}, "Pd 4d": {"electrons_per_atom": 9.2, "centre_eV": -3.82, "lower_mark_eV": -4.7, "upper_mark_eV": -2.2}}, "states_at_the_fermi_level_per_eV_per_atom": 0.78, "mean_states_per_eV_per_atom_in_ranges_from_the_fermi_level": {"−1.5 to 0 eV": 1.13, "−0.3 to 0 eV": 0.93, "0 to 0.3 eV": 0.74, "0 to 1.5 eV": 0.78}, "shares_at_the_fermi_level_percent": {"Fe 3d": 46, "Zr 4d": 33, "Pd 4d": 3, "the rest": 18}, "states_at_the_fermi_level_per_eV_per_atom_of_its_element": {"Zr 4d": 0.52, "Fe 3d": 0.89, "Pd 4d": 0.24}}, "ground_state": {"method": "r²SCAN", "program": "our DFT code", "energy_above_hull_meV_per_atom": 103, "magnetic_order": "antiferromagnetic", "kind_of_order_is_decided_in_this_method": false}, "notes_on_the_results": {"notes": ["Within 1.5 eV of the Fermi level the density of states, per eV and atom and averaged over about 0.1 eV, is highest (1.37) at −0.95 eV. Within 1.5 eV of the Fermi level it is lowest (0.67) at +0.30 eV.", "The remaining notes are on the crystal's structure and ground state.", "The magnetic order is undecided, since the lowest states are too close to rank with confidence."]}, "run_times": {"this_property": ["Our DFT code, r²SCAN single point with density of states (20 atoms, 363 k-points, 1,200-point k-mesh for the density of states, spin-polarised): 1.7 min on 16 vCPUs (AMD EPYC)."]}}